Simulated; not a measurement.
{"formula": "KNaNdTaO5", "space_group": "P4/nmm", "property": "point defect", "of": {"defect": "Na vacancy"}, "method": {"name": "r²SCAN supercell at one k-point, searched from several starting structures in PBEsol, corrected for its size, and set against HSE06's band edges", "program": "VASP 6.6.1, with our DFT code for the band edges and the permittivity, and pydefect 0.10.1 for the correction", "known_error": "This sort of defect wasn't checked systematically, but donors' levels deeper than 0.1 eV were 0.4 eV from measured ones on average, and anion vacancies' 0.6 eV, and localised holes were up to 0.8 eV too deep; formation energies were 0.5 eV off for Schottky and Frenkel pairs, nearly all in halides, and a like calculation of neutral oxygen vacancies was 0.8 eV off."}, "notes": ["Charges from +3 to −1 were calculated, in a supercell of 72 atoms whose images lie 11.5 Å apart. There, at one mean-value k-point, away from Γ, VASP relaxed 15 defect structures with PBEsol, and then, with r²SCAN, the best at each charge that the defect held. A relaxation stops, often at its first step in the second functional, once it is predicted to gain under 4 meV more in the first or 8 meV in the second, and that gain is counted. One that runs out of steps may have up to 50 meV left. The size correction (after Kumagai and Oba) uses a static permittivity of 11.9 to 12.9 by axis.", "The remaining notes are on the crystal's structure and ground state.", "Nd is calculated as trivalent, with its 4f electrons held in the core, so their moment and levels are left out. Its PAW file is pslibrary's, regenerated with an added f projector that was set by agreement with VASP.", "The gap in r²SCAN is usually too narrow, but the 4f levels that are left out, above all Pr's and Tb's, can really lie inside a wide gap, and make the real one narrower still.", "The ground state's values with spin–orbit coupling are our DFT code's without it, plus the changes that VASP finds in r²SCAN, since our DFT code can't add it with our PAW files that hold 4f electrons in the core."], "caution": "Some of these results are doubtful; see the notes after them.", "structure": {"origin_choice": 2, "cell": {"a": 5.742, "c": 8.246}, "sites": [["K", "2a", 0.75, 0.25, 0], ["Na", "2c", 0.25, 0.25, 0.2409], ["Nd", "2b", 0.75, 0.25, 0.5], ["Ta", "2c", 0.25, 0.25, 0.7431], ["O", "2c", 0.25, 0.25, 0.9664], ["O", "8j", 0.0201, 0.0201, 0.6726]], "relaxed_in": "r²SCAN", "starting_structure": "a calculated one from the Materials Project"}, "values": {"host_band_gap_eV": 4.97, "stable_charges": null, "transition_levels": [{"charges": "+3/+2", "above_valence_band_eV": 0.48, "below_conduction_band_eV": 4.49}, {"charges": "+2/+1", "above_valence_band_eV": null, "below_conduction_band_eV": null}, {"charges": "+1/0", "above_valence_band_eV": null, "below_conduction_band_eV": null}, {"charges": "0/-1", "above_valence_band_eV": 1.17, "below_conduction_band_eV": 3.81, "kind": "hole localised at the defect"}], "formation_energy_with_fermi_level_at_valence_band_top_eV": {"+3": 0.19, "+2": 0.67, "+1": null, "0": 1.95, "-1": 3.12}, "formation_energy_with_fermi_level_in_mid_gap_eV": 0.63, "growth_for_these_energies": {"favours_the_defect": "most", "chemical_potentials_from_elements_at_0_K_eV": {"Na": -2.31}, "in_equilibrium_with": ["O₂ gas at 1000 K and 1 bar", "solid KNd₂TaO₆ from OQMD", "solid KTaO₃ from the Materials Project"]}, "opposite_growth": {"chemical_potentials_from_elements_at_0_K_eV": {"Na": 0.0}, "in_equilibrium_with": ["elemental Na"], "adds_to_formation_energy_eV": 2.31}, "unpaired_electrons": {"+3": 2, "+2": 1, "+1": 0, "0": 1, "-1": 0}, "capture_of_a_carrier": {"charge_before": 0, "captures": "electron", "zero_phonon_line_eV": 3.81, "relaxation_energy_eV": 1.77, "mean_phonon_energy_meV": 49, "huang_rhys_factor": 36.3, "classical_barrier_to_nonradiative_capture_eV": 0.59, "emission_peak_if_radiative_eV": 2.04, "emission_width_at_300_K_eV": 0.81}}, "ground_state": {"method": "r²SCAN", "program": "our DFT code", "energy_above_hull_meV_per_atom": 0, "magnetic_order_without_4f_moments": "none"}, "notes_on_the_results": {"notes": ["Aligned by the mean electrostatic potential, HSE06's valence-band top lies 0.72 eV below r²SCAN's, and its conduction-band bottom 0.30 eV above r²SCAN's, whose gap is 3.95 eV with the supercell's settings. These values leave out spin–orbit coupling, which hardly changes the ground state's gap. The 4f electrons of Nd are held in the core, so any band edge, level or trapping that they would bring is left out. Unless it is said below, a deep level stays put while those edges move, so its depth changes by that edge's shift.", "The charges' crossing (+2/−1) lies 0.82 eV above the valence-band top. At the level (0/−1) the hole is localised on a pair of O that were 2.62 Å apart. Its energy is taken from the orbital that it empties, in the distorted cell with that orbital filled, since r²SCAN would spread it out, and moves with the valence-band top from r²SCAN to HSE06.", "At a charge of −1, its 5 nearest O (at first 2.26 to 2.31 Å away) move about 0.1 Å outwards. At a charge of +2, with one unpaired electron and 94% of the atoms' spin on two O, one O atom nearby moves 1.7 Å, and then has 1 O at 1.35 Å, while one other O atom moves 0.9 Å towards the site. At a charge of +3, with two unpaired electrons and 90% of the atoms' spin on two O, one O atom nearby moves 1.2 Å towards the site, and then has 1 O at 1.24 Å, while one other O atom moves 1.1 Å towards the site. At a charge of 0 the defect has the localised hole. It is shared by two O, which close from 2.62 to 2.26 Å and hold 47% and 40% of its orbital.", "At a charge of 0 the defect can capture an electron from the conduction-band bottom, which frees 3.81 eV. The atoms then move, by 4.5 amu^½ Å in mass-weighted distance, and give 1.77 eV to phonons, so the emission peaks at 2.04 eV. Of that relaxation, 0.41 eV is the correction for the cell's size, mostly for the ions' polarisation beyond it. The motion and its forces are only those within the cell. By the forces that set off that motion, the phonons' mean energy is 49 meV, and so the Huang–Rhys factor is 36. That makes the band 0.69 eV wide at half its height in the cold, and 0.81 eV at 300 K. The two states' parabolas cross 0.59 eV up, which is the classical barrier to capture without light. Any error in HSE06's gap passes into these energies. Stiff modes rule the phonons' mean energy, so the Huang–Rhys factor is a lower bound. In our tests in GaN, this method's emission peaks were 0.15 to 0.9 eV too low.", "The closed shell at a charge of +1 came out unstable beside a stable open one, from whose structure it wasn't started. So a lower form or spin of it may have been missed, and its energy and levels aren't settled. By this method a hole also traps itself in the perfect crystal, by 0.81 eV, so no more than the rest of its depth binds it to the defect.", "These numbers aren't settled, and are only for information. The charges that came out stable are +3, +2, 0 and −1. With the Fermi level at the valence-band top, the formation energy came out at 2.33 eV at a charge of +1. Counted from the valence-band top, the runs put the level (+2/0) at 0.64 eV.", "O₂ is taken as no richer than at 1000 K and 1 bar, and all else is at 0 K. With the Fermi level less than 1.85 eV below the conduction-band bottom its energy is below zero, so it would form until it had pushed the Fermi level back.", "The level (+3/+2) lies inside r²SCAN's own valence band, and would leave the gap if it moved with that edge to HSE06's. By this method, the last hole at a charge of +3 is bound hardly more deeply, if at all, than one that traps itself in the perfect crystal, which gains 0.81 eV with its self-interaction avoided. So it may belong or pass to the host, and that charge may not be stable. Its structure at a charge of +1 isn't described here, and may differ by bonds that are broken or made. Each charge's spin was chosen at a k-point that splits degenerate levels, and in PBEsol unless another came close there, so a higher one may be the true one. Only the nearest neighbours are listed, so longer bonds may be left out. In such a compound of Ta, HSE06's gap may be too wide as well as too narrow, and the levels' depths err with it. The edges' error also passes into the formation energies of charged states, and of those with a shallow or localised carrier."]}, "run_times": {"this_property": ["Our DFT code, r²SCAN single point (18 atoms, 36 k-points): 5 s on 4 vCPUs (AMD EPYC).", "Our DFT code, HSE06 single point (18 atoms, 32 k-points): 19 s on 16 vCPUs (AMD EPYC).", "Our DFT code, r²SCAN single point with band energies (18 atoms, 64 k-points, bands at 4 k-points): 15 s on 4 vCPUs (Intel Xeon).", "Our DFT code, r²SCAN DFPT Γ-point phonons, permittivity and Born charges with their ground state (18 atoms, 36 k-points): 2.6 min on 16 vCPUs (AMD EPYC).", "pydefect, finite-size charge corrections, 22 runs: 2 to 4 s each on 4 vCPUs (Intel Xeon), summing to 57 s.", "Its runs, timed or not, include those on the perfect crystal, and any on an element, but not those behind its hull of competing phases."]}}